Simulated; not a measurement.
{"material": "amorphous La₀.₉Sn₀.₁O₁.₅₅ on GaN", "family": "amorphous insulators on GaN and silicon carbide", "design": {"channel": "GaN", "host": "La", "guest": "Sn", "share": 0.1, "nitrogen": 0}, "what": "one periodic stack of partly crystallised La₀.₉Sn₀.₁O₁.₅₅ and GaN(0001), with two interfaces", "formula": "Ga120La34Sn4H18N120O68", "method": "Quenched from the melt with the learned potential PET-MAD, and partly relaxed in r²SCAN with the channel's inner planes held. The barriers use this stack's line-up, HSE06 edges for the channel, and dielectric-dependent PBE0 edges for the vibrating glass. The channel is two mirrored halves, whose backs are capped with hydrogen and face each other across a gap.", "check_against_measurements": {"summary": "Barriers for holes were compared with 18 photoemission values from three groups, mostly of simple oxides on GaN. A change of insulator within one group's values was 0.63 eV off, against 1.03 eV for predicting no change, but among the metal oxides alone it was hardly better than predicting no change. Barriers for electrons failed the same check (1.6 eV off, no better than no change), and oxynitrides, the interface's own dipole and the other properties are unchecked.", "properties": {"barrier for holes": {"bar": "missed, with an error in a change of 0.63 eV, where 0.5 was allowed and predicting no change gives 1.03", "least_change_taken_as_resolved": "0.65 eV"}}, "failed": {"barrier for electrons": "an error in a change of 1.63 eV, against a bar of 0.50 and 1.60 for predicting no change"}}, "known_limit": "Against 12 measured cases on GaN and SiC, ten of this method's conduction edges were within about 0.8 eV, as often high as low. MgO's was about 3 eV too low, and that of an oxide of Al and Ti 1.5 eV too high. So a change in the barrier for electrons between insulators was no better than predicting none.", "caveats": ["By our own rule, a cell is partly crystallised if its cations' strongest Bragg peak is over half a perfect crystal's. Glassy ones have 0.15 to 0.4 of it, and some lie between.", "The hybrid's gaps of these glasses can miss those of real films by about 2 eV either way. Silica's is 9.9 eV against a measured 8.9 (Afanas'ev and Stesmans, 2000), and MgO's barriers on GaN are 2.3 eV for holes and 0.1 for electrons, against a measured 1.2 and 2.8 (Supardan and colleagues, 2019)."], "against_photoemission": "This very pair wasn't compared. In the check's La₂O₃ on GaN, the barrier for holes is 0.97 eV below one group's measured value. This design may miss by another amount.", "quench_ps": 13.8, "partly_crystallised": true, "strongest_bragg_peak_of_the_cations": 0.649, "barriers_ev": {"electrons": 1.112, "holes": 0.525}, "r2scan_gap_at_one_k_point_ev": 2.091, "largest_force_left_ev_angstrom": 0.06, "structure_from_learned_potential": {"lattice_angstrom": [[9.567, 5.524, 0.0], [-9.567, 5.524, 0.0], [0.0, 0.0, 47.019]], "sites_fractional": [["Ga", 0.9887, 0.4912, 0.5996], ["Ga", 0.1587, 0.818, 0.598], ["Ga", 0.0021, 0.9923, 0.5983], ["Ga", 0.1651, 0.3363, 0.5973], ["Ga", 0.3357, 0.6653, 0.5977], ["Ga", 0.3261, 0.1589, 0.5955], ["Ga", 0.4876, 0.4867, 0.5946], ["Ga", 0.6666, 0.8327, 0.5876], ["Ga", 0.4956, 0.999, 0.5886], ["Ga", 0.6588, 0.3325, 0.5988], ["Ga", 0.8293, 0.6637, 0.5994], ["Ga", 0.8397, 0.1636, 0.5954], ["N", 0.163, 0.6548, 0.5839], ["N", 0.3249, 0.9898, 0.5825], ["N", 0.162, 0.1652, 0.5834], ["N", 0.3302, 0.4995, 0.5819], ["N", 0.4993, 0.8339, 0.5817], ["N", 0.4946, 0.3242, 0.582], ["N", 0.6592, 0.6607, 0.5836], ["N", 0.8366, 0.9951, 0.5819], ["N", 0.6667, 0.1659, 0.5847], ["N", 0.8253, 0.496, 0.5843], ["N", 0.996, 0.8247, 0.5834], ["N", 0.9975, 0.3331, 0.5826], ["Ga", 0.1654, 0.6642, 0.5424], ["Ga", 0.3294, 0.9985, 0.5405], ["Ga", 0.1656, 0.1672, 0.5419], ["Ga", 0.3321, 0.4996, 0.5411], ["Ga", 0.4977, 0.8313, 0.5393], ["Ga", 0.4998, 0.3318, 0.541], ["Ga", 0.6666, 0.6633, 0.5408], ["Ga", 0.8367, 0.0017, 0.5402], ["Ga", 0.6691, 0.1695, 0.5411], ["Ga", 0.8333, 0.4999, 0.5425], ["Ga", 0.9993, 0.832, 0.5421], ["Ga", 0.0014, 0.3355, 0.5416], ["N", 0.0, 0.5, 0.5279], ["N", 0.1667, 0.8333, 0.5279], ["N", 0.0, 0.0, 0.5279], ["N", 0.1667, 0.3333, 0.5279], ["N", 0.3333, 0.6667, 0.5279], ["N", 0.3333, 0.1667, 0.5279], ["N", 0.5, 0.5, 0.5279], ["N", 0.6667, 0.8333, 0.5279], ["N", 0.5, 0.0, 0.5279], ["N", 0.6667, 0.3333, 0.5279], ["N", 0.8333, 0.6667, 0.5279], ["N", 0.8333, 0.1667, 0.5279], ["Ga", 0.0, 0.5, 0.4863], ["Ga", 0.1667, 0.8333, 0.4863], ["Ga", 0.0, 0.0, 0.4863], ["Ga", 0.1667, 0.3333, 0.4863], ["Ga", 0.3333, 0.6667, 0.4863], ["Ga", 0.3333, 0.1667, 0.4863], ["Ga", 0.5, 0.5, 0.4863], ["Ga", 0.6667, 0.8333, 0.4863], ["Ga", 0.5, 0.0, 0.4863], ["Ga", 0.6667, 0.3333, 0.4863], ["Ga", 0.8333, 0.6667, 0.4863], ["Ga", 0.8333, 0.1667, 0.4863], ["N", 0.1667, 0.6667, 0.4726], ["N", 0.3333, 1.0, 0.4726], ["N", 0.1667, 0.1667, 0.4726], ["N", 0.3333, 0.5, 0.4726], ["N", 0.5, 0.8333, 0.4726], ["N", 0.5, 0.3333, 0.4726], ["N", 0.6667, 0.6667, 0.4726], ["N", 0.8333, 1.0, 0.4726], ["N", 0.6667, 0.1667, 0.4726], ["N", 0.8333, 0.5, 0.4726], ["N", 0.0, 0.8333, 0.4726], ["N", 1.0, 0.3333, 0.4726], ["Ga", 0.1667, 0.6667, 0.431], ["Ga", 0.3333, 1.0, 0.431], ["Ga", 0.1667, 0.1667, 0.431], ["Ga", 0.3333, 0.5, 0.431], ["Ga", 0.5, 0.8333, 0.431], ["Ga", 0.5, 0.3333, 0.431], ["Ga", 0.6667, 0.6667, 0.431], ["Ga", 0.8333, 1.0, 0.431], ["Ga", 0.6667, 0.1667, 0.431], ["Ga", 0.8333, 0.5, 0.431], ["Ga", 0.0, 0.8333, 0.431], ["Ga", 1.0, 0.3333, 0.431], ["N", 0.0, 0.5, 0.4174], ["N", 0.1667, 0.8333, 0.4174], ["N", 0.0, 0.0, 0.4174], ["N", 0.1667, 0.3333, 0.4174], ["N", 0.3333, 0.6667, 0.4174], ["N", 0.3333, 0.1667, 0.4174], ["N", 0.5, 0.5, 0.4174], ["N", 0.6667, 0.8333, 0.4174], ["N", 0.5, 0.0, 0.4174], ["N", 0.6667, 0.3333, 0.4174], ["N", 0.8333, 0.6667, 0.4174], ["N", 0.8333, 0.1667, 0.4174], ["Ga", 0.0, 0.5, 0.3758], ["Ga", 0.1667, 0.8333, 0.3758], ["Ga", 0.0, 0.0, 0.3758], ["Ga", 0.1667, 0.3333, 0.3758], ["Ga", 0.3333, 0.6667, 0.3758], ["Ga", 0.3333, 0.1667, 0.3758], ["Ga", 0.5, 0.5, 0.3758], ["Ga", 0.6667, 0.8333, 0.3758], ["Ga", 0.5, 0.0, 0.3758], ["Ga", 0.6667, 0.3333, 0.3758], ["Ga", 0.8333, 0.6667, 0.3758], ["Ga", 0.8333, 0.1667, 0.3758], ["N", 0.1667, 0.6667, 0.3622], ["N", 0.3333, 1.0, 0.3622], ["N", 0.1667, 0.1667, 0.3622], ["N", 0.3333, 0.5, 0.3622], ["N", 0.5, 0.8333, 0.3622], ["N", 0.5, 0.3333, 0.3622], ["N", 0.6667, 0.6667, 0.3622], ["N", 0.8333, 1.0, 0.3622], ["N", 0.6667, 0.1667, 0.3622], ["N", 0.8333, 0.5, 0.3622], ["N", 0.0, 0.8333, 0.3622], ["N", 1.0, 0.3333, 0.3622], ["H", 0.3333, 1.0, 0.3405], ["H", 0.1667, 0.1667, 0.3405], ["H", 0.3333, 0.5, 0.3405], ["H", 0.5, 0.8333, 0.3405], ["H", 0.6667, 0.6667, 0.3405], ["H", 0.6667, 0.1667, 0.3405], ["H", 0.8333, 0.5, 0.3405], ["H", 0.0, 0.8333, 0.3405], ["H", 1.0, 0.3333, 0.3405], ["Ga", 0.0129, 0.4975, 0.0005], ["Ga", 0.177, 0.8284, 0.0012], ["Ga", 0.9982, 0.9978, 0.0016], ["Ga", 0.164, 0.3232, 0.0], ["Ga", 0.3377, 0.6676, 0.9997], ["Ga", 0.3241, 0.1534, 0.9991], ["Ga", 0.4996, 0.4997, 0.9981], ["Ga", 0.6684, 0.8336, 0.0084], ["Ga", 0.5057, 0.004, 0.9998], ["Ga", 0.6705, 0.3328, 0.998], ["Ga", 0.8433, 0.6682, 0.9972], ["Ga", 0.8332, 0.1699, 0.0002], ["N", 0.1732, 0.6636, 0.0152], ["N", 0.3387, 0.9981, 0.0143], ["N", 0.1653, 0.1604, 0.0149], ["N", 0.3331, 0.4964, 0.0127], ["N", 0.5026, 0.8356, 0.0144], ["N", 0.4987, 0.3298, 0.0108], ["N", 0.6721, 0.6656, 0.0121], ["N", 0.833, 0.0026, 0.0148], ["N", 0.6685, 0.1695, 0.014], ["N", 0.8392, 0.4997, 0.0115], ["N", 0.0062, 0.8316, 0.013], ["N", 0.0014, 0.3278, 0.0146], ["Ga", 0.1673, 0.6662, 0.0559], ["Ga", 0.334, 0.0002, 0.0554], ["Ga", 0.1673, 0.1665, 0.0557], ["Ga", 0.3329, 0.4993, 0.0546], ["Ga", 0.498, 0.8338, 0.0563], ["Ga", 0.4996, 0.3321, 0.0539], ["Ga", 0.6674, 0.6639, 0.0555], ["Ga", 0.8353, 0.0028, 0.0566], ["Ga", 0.6669, 0.1674, 0.0552], ["Ga", 0.8342, 0.4997, 0.0542], ["Ga", 0.0009, 0.8326, 0.0549], ["Ga", 0.0006, 0.3329, 0.0555], ["N", 0.0, 0.5, 0.0688], ["N", 0.1667, 0.8333, 0.0688], ["N", 0.0, 0.0, 0.0688], ["N", 0.1667, 0.3333, 0.0688], ["N", 0.3333, 0.6667, 0.0688], ["N", 0.3333, 0.1667, 0.0688], ["N", 0.5, 0.5, 0.0688], ["N", 0.6667, 0.8333, 0.0688], ["N", 0.5, 0.0, 0.0688], ["N", 0.6667, 0.3333, 0.0688], ["N", 0.8333, 0.6667, 0.0688], ["N", 0.8333, 0.1667, 0.0688], ["Ga", 0.0, 0.5, 0.1105], ["Ga", 0.1667, 0.8333, 0.1105], ["Ga", 0.0, 0.0, 0.1105], ["Ga", 0.1667, 0.3333, 0.1105], ["Ga", 0.3333, 0.6667, 0.1105], ["Ga", 0.3333, 0.1667, 0.1105], ["Ga", 0.5, 0.5, 0.1105], ["Ga", 0.6667, 0.8333, 0.1105], ["Ga", 0.5, 0.0, 0.1105], ["Ga", 0.6667, 0.3333, 0.1105], ["Ga", 0.8333, 0.6667, 0.1105], ["Ga", 0.8333, 0.1667, 0.1105], ["N", 0.1667, 0.6667, 0.1241], ["N", 0.3333, 1.0, 0.1241], ["N", 0.1667, 0.1667, 0.1241], ["N", 0.3333, 0.5, 0.1241], ["N", 0.5, 0.8333, 0.1241], ["N", 0.5, 0.3333, 0.1241], ["N", 0.6667, 0.6667, 0.1241], ["N", 0.8333, 1.0, 0.1241], ["N", 0.6667, 0.1667, 0.1241], ["N", 0.8333, 0.5, 0.1241], ["N", 0.0, 0.8333, 0.1241], ["N", 1.0, 0.3333, 0.1241], ["Ga", 0.1667, 0.6667, 0.1657], ["Ga", 0.3333, 1.0, 0.1657], ["Ga", 0.1667, 0.1667, 0.1657], ["Ga", 0.3333, 0.5, 0.1657], ["Ga", 0.5, 0.8333, 0.1657], ["Ga", 0.5, 0.3333, 0.1657], ["Ga", 0.6667, 0.6667, 0.1657], ["Ga", 0.8333, 1.0, 0.1657], ["Ga", 0.6667, 0.1667, 0.1657], ["Ga", 0.8333, 0.5, 0.1657], ["Ga", 0.0, 0.8333, 0.1657], ["Ga", 1.0, 0.3333, 0.1657], ["N", 0.0, 0.5, 0.1793], ["N", 0.1667, 0.8333, 0.1793], ["N", 0.0, 0.0, 0.1793], ["N", 0.1667, 0.3333, 0.1793], ["N", 0.3333, 0.6667, 0.1793], ["N", 0.3333, 0.1667, 0.1793], ["N", 0.5, 0.5, 0.1793], ["N", 0.6667, 0.8333, 0.1793], ["N", 0.5, 0.0, 0.1793], ["N", 0.6667, 0.3333, 0.1793], ["N", 0.8333, 0.6667, 0.1793], ["N", 0.8333, 0.1667, 0.1793], ["Ga", 0.0, 0.5, 0.2209], ["Ga", 0.1667, 0.8333, 0.2209], ["Ga", 0.0, 0.0, 0.2209], ["Ga", 0.1667, 0.3333, 0.2209], ["Ga", 0.3333, 0.6667, 0.2209], ["Ga", 0.3333, 0.1667, 0.2209], ["Ga", 0.5, 0.5, 0.2209], ["Ga", 0.6667, 0.8333, 0.2209], ["Ga", 0.5, 0.0, 0.2209], ["Ga", 0.6667, 0.3333, 0.2209], ["Ga", 0.8333, 0.6667, 0.2209], ["Ga", 0.8333, 0.1667, 0.2209], ["N", 0.1667, 0.6667, 0.2346], ["N", 0.3333, 1.0, 0.2346], ["N", 0.1667, 0.1667, 0.2346], ["N", 0.3333, 0.5, 0.2346], ["N", 0.5, 0.8333, 0.2346], ["N", 0.5, 0.3333, 0.2346], ["N", 0.6667, 0.6667, 0.2346], ["N", 0.8333, 1.0, 0.2346], ["N", 0.6667, 0.1667, 0.2346], ["N", 0.8333, 0.5, 0.2346], ["N", 0.0, 0.8333, 0.2346], ["N", 1.0, 0.3333, 0.2346], ["H", 0.3333, 1.0, 0.2563], ["H", 0.1667, 0.1667, 0.2563], ["H", 0.3333, 0.5, 0.2563], ["H", 0.5, 0.8333, 0.2563], ["H", 0.6667, 0.6667, 0.2563], ["H", 0.6667, 0.1667, 0.2563], ["H", 0.8333, 0.5, 0.2563], ["H", 0.0, 0.8333, 0.2563], ["H", 1.0, 0.3333, 0.2563], ["O", 0.3179, 0.8995, 0.7552], ["O", 0.6317, 0.5548, 0.7652], ["O", 0.9694, 0.6618, 0.7092], ["O", 0.649, 0.9414, 0.8117], ["O", 0.7111, 0.2998, 0.701], ["O", 0.9395, 0.5386, 0.7645], ["O", 0.6843, 0.738, 0.8537], ["O", 0.0962, 0.4585, 0.7092], ["Sn", 0.9231, 0.5577, 0.8072], ["La", 0.1833, 0.6911, 0.861], ["O", 0.6393, 0.9042, 0.6669], ["La", 0.4003, 0.0814, 0.8616], ["Sn", 0.4515, 0.8392, 0.6852], ["O", 0.7166, 0.4119, 0.812], ["O", 0.6285, 0.3143, 0.6384], ["La", 0.508, 0.8675, 0.7688], ["La", 0.6754, 0.7014, 0.9291], ["O", 0.4978, 0.136, 0.9092], ["La", 0.9337, 0.8606, 0.8604], ["O", 0.0561, 0.9506, 0.7657], ["O", 0.9383, 0.5159, 0.8499], ["La", 0.197, 0.9107, 0.796], ["O", 0.7089, 0.7041, 0.7086], ["O", 0.6636, 0.163, 0.8542], ["La", 0.817, 0.5254, 0.6728], ["La", 0.4588, 0.3292, 0.7967], ["O", 0.2469, 0.7632, 0.691], ["La", 0.1761, 0.9342, 0.6691], ["O", 0.4257, 0.0957, 0.8091], ["La", 0.9264, 0.5253, 0.9334], ["La", 0.1643, 0.1471, 0.7366], ["O", 0.1983, 0.8128, 0.9627], ["La", 0.3832, 0.8422, 0.929], ["O", 0.2025, 0.4829, 0.8495], ["O", 0.412, 0.2717, 0.747], ["La", 0.0891, 0.9033, 0.9395], ["O", 0.5249, 0.0156, 0.9606], ["La", 0.6874, 0.183, 0.8058], ["La", 0.453, 0.3004, 0.9356], ["O", 0.6585, 0.1468, 0.7574], ["La", 0.1662, 0.6603, 0.7354], ["O", 0.9548, 0.4735, 0.6386], ["O", 0.9083, 0.8838, 0.9067], ["La", 0.6403, 0.9299, 0.8652], ["O", 0.6498, 0.5233, 0.9017], ["La", 0.2567, 0.4814, 0.935], ["La", 0.7886, 0.9485, 0.7161], ["La", 0.6981, 0.1527, 0.6613], ["O", 0.3241, 0.1351, 0.6339], ["O", 0.7453, 0.8622, 0.7644], ["La", 0.4892, 0.5254, 0.7269], ["O", 0.3875, 0.6916, 0.6351], ["O", 0.1524, 0.2876, 0.9616], ["O", 0.9004, 0.7304, 0.8085], ["O", 0.2977, 0.1979, 0.688], ["O", 0.2847, 0.1115, 0.9608], ["O", 0.0157, 0.9925, 0.7014], ["La", 0.4975, 0.1368, 0.7252], ["O", 0.7971, 0.3248, 0.9051], ["O", 0.552, 0.9197, 0.7219], ["O", 0.9465, 0.2876, 0.8075], ["O", 0.4752, 0.3202, 0.8504], ["La", 0.6636, 0.7048, 0.8043], ["La", 0.9401, 0.0737, 0.7938], ["O", 0.9572, 0.1521, 0.7481], ["La", 0.9572, 0.1314, 0.9309], ["O", 0.4182, 0.6384, 0.6913], ["O", 0.3535, 0.6265, 0.7608], ["O", 0.4625, 0.4571, 0.6329], ["Sn", 0.6711, 0.1662, 0.9336], ["La", 0.1768, 0.5532, 0.6614], ["O", 0.7913, 0.656, 0.6373], ["O", 0.9205, 0.0582, 0.8496], ["O", 0.4535, 0.0251, 0.6776], ["La", 0.0376, 0.161, 0.6629], ["O", 0.3284, 0.3512, 0.9046], ["La", 0.2124, 0.4649, 0.8], ["O", 0.6775, 0.3307, 0.9578], ["Sn", 0.4469, 0.301, 0.6577], ["O", 0.0176, 0.9812, 0.6365], ["O", 0.1664, 0.3611, 0.6358], ["O", 0.9546, 0.9745, 0.9637], ["La", 0.8845, 0.3086, 0.732], ["O", 0.5683, 0.4562, 0.6843], ["O", 0.7021, 0.0198, 0.9123], ["O", 0.8267, 0.1811, 0.9609], ["La", 0.9689, 0.2999, 0.8623], ["O", 0.4699, 0.6804, 0.9043], ["O", 0.1988, 0.2468, 0.7893], ["La", 0.7009, 0.3971, 0.8683], ["O", 0.8649, 0.1634, 0.6926], ["O", 0.1564, 0.7862, 0.6356], ["La", 0.8634, 0.7127, 0.7457], ["O", 0.381, 0.6936, 0.9618], ["O", 0.4394, 0.5204, 0.8148], ["La", 0.5975, 0.6723, 0.6575], ["O", 0.167, 0.9083, 0.8478], ["O", 0.1429, 0.6697, 0.8072], ["O", 0.0595, 0.347, 0.9056], ["O", 0.8587, 0.1455, 0.6328], ["O", 0.1202, 0.72, 0.9066], ["O", 0.4077, 0.8739, 0.8704], ["La", 0.4352, 0.5061, 0.8684], ["O", 0.5058, 0.5133, 0.9588], ["O", 0.8598, 0.6775, 0.9574], ["O", 0.0597, 0.4969, 0.9629]]}, "structure_after_r2scan": {"lattice_angstrom": [[9.567, 5.524, 0.0], [-9.567, 5.524, 0.0], [0.0, 0.0, 47.019]], "sites_fractional": [["Ga", 0.9887, 0.4942, 0.6001], ["Ga", 0.1594, 0.8214, 0.5988], ["Ga", 0.0044, 0.9972, 0.599], ["Ga", 0.1668, 0.3431, 0.5975], ["Ga", 0.3378, 0.6689, 0.5977], ["Ga", 0.3274, 0.1632, 0.596], ["Ga", 0.4892, 0.4909, 0.595], ["Ga", 0.6673, 0.8354, 0.5882], ["Ga", 0.4963, 0.0017, 0.5896], ["Ga", 0.6603, 0.3372, 0.5988], ["Ga", 0.8296, 0.6682, 0.5995], ["Ga", 0.842, 0.1667, 0.5955], ["N", 0.1638, 0.6583, 0.5843], ["N", 0.3256, 0.9932, 0.5828], ["N", 0.1638, 0.1705, 0.5836], ["N", 0.3325, 0.5036, 0.5817], ["N", 0.5007, 0.8373, 0.5813], ["N", 0.4957, 0.328, 0.582], ["N", 0.66, 0.6635, 0.5831], ["N", 0.8377, 0.9975, 0.5822], ["N", 0.6679, 0.1691, 0.5849], ["N", 0.8269, 0.5005, 0.5843], ["N", 0.9976, 0.8292, 0.5837], ["N", 0.9984, 0.3372, 0.5824], ["Ga", 0.1653, 0.6646, 0.5429], ["Ga", 0.3294, 0.9987, 0.541], ["Ga", 0.1658, 0.1679, 0.5423], ["Ga", 0.3323, 0.4999, 0.5413], ["Ga", 0.4979, 0.8319, 0.5395], ["Ga", 0.4998, 0.3324, 0.5413], ["Ga", 0.6665, 0.6638, 0.541], ["Ga", 0.837, 0.0018, 0.5407], ["Ga", 0.669, 0.1698, 0.5416], ["Ga", 0.8335, 0.5006, 0.5427], ["Ga", 0.9996, 0.8326, 0.5425], ["Ga", 0.0016, 0.3361, 0.5418], ["N", 0.0, 0.5, 0.5279], ["N", 0.1667, 0.8333, 0.5279], ["N", 0.0, 0.0, 0.5279], ["N", 0.1667, 0.3333, 0.5279], ["N", 0.3333, 0.6667, 0.5279], ["N", 0.3333, 0.1667, 0.5279], ["N", 0.5, 0.5, 0.5279], ["N", 0.6667, 0.8333, 0.5279], ["N", 0.5, 0.0, 0.5279], ["N", 0.6667, 0.3333, 0.5279], ["N", 0.8333, 0.6667, 0.5279], ["N", 0.8333, 0.1667, 0.5279], ["Ga", 0.0, 0.5, 0.4863], ["Ga", 0.1667, 0.8333, 0.4863], ["Ga", 0.0, 0.0, 0.4863], ["Ga", 0.1667, 0.3333, 0.4863], ["Ga", 0.3333, 0.6667, 0.4863], ["Ga", 0.3333, 0.1667, 0.4863], ["Ga", 0.5, 0.5, 0.4863], ["Ga", 0.6667, 0.8333, 0.4863], ["Ga", 0.5, 0.0, 0.4863], ["Ga", 0.6667, 0.3333, 0.4863], ["Ga", 0.8333, 0.6667, 0.4863], ["Ga", 0.8333, 0.1667, 0.4863], ["N", 0.1667, 0.6667, 0.4726], ["N", 0.3333, 1.0, 0.4726], ["N", 0.1667, 0.1667, 0.4726], ["N", 0.3333, 0.5, 0.4726], ["N", 0.5, 0.8333, 0.4726], ["N", 0.5, 0.3333, 0.4726], ["N", 0.6667, 0.6667, 0.4726], ["N", 0.8333, 1.0, 0.4726], ["N", 0.6667, 0.1667, 0.4726], ["N", 0.8333, 0.5, 0.4726], ["N", 0.0, 0.8333, 0.4726], ["N", 1.0, 0.3333, 0.4726], ["Ga", 0.1667, 0.6667, 0.431], ["Ga", 0.3333, 1.0, 0.431], ["Ga", 0.1667, 0.1667, 0.431], ["Ga", 0.3333, 0.5, 0.431], ["Ga", 0.5, 0.8333, 0.431], ["Ga", 0.5, 0.3333, 0.431], ["Ga", 0.6667, 0.6667, 0.431], ["Ga", 0.8333, 1.0, 0.431], ["Ga", 0.6667, 0.1667, 0.431], ["Ga", 0.8333, 0.5, 0.431], ["Ga", 0.0, 0.8333, 0.431], ["Ga", 1.0, 0.3333, 0.431], ["N", 0.0, 0.5, 0.4174], ["N", 0.1667, 0.8333, 0.4174], ["N", 0.0, 0.0, 0.4174], ["N", 0.1667, 0.3333, 0.4174], ["N", 0.3333, 0.6667, 0.4174], ["N", 0.3333, 0.1667, 0.4174], ["N", 0.5, 0.5, 0.4174], ["N", 0.6667, 0.8333, 0.4174], ["N", 0.5, 0.0, 0.4174], ["N", 0.6667, 0.3333, 0.4174], ["N", 0.8333, 0.6667, 0.4174], ["N", 0.8333, 0.1667, 0.4174], ["Ga", 0.0, 0.5, 0.3758], ["Ga", 0.1667, 0.8333, 0.3758], ["Ga", 0.0, 0.0, 0.3758], ["Ga", 0.1667, 0.3333, 0.3758], ["Ga", 0.3333, 0.6667, 0.3758], ["Ga", 0.3333, 0.1667, 0.3758], ["Ga", 0.5, 0.5, 0.3758], ["Ga", 0.6667, 0.8333, 0.3758], ["Ga", 0.5, 0.0, 0.3758], ["Ga", 0.6667, 0.3333, 0.3758], ["Ga", 0.8333, 0.6667, 0.3758], ["Ga", 0.8333, 0.1667, 0.3758], ["N", 0.1667, 0.6667, 0.3622], ["N", 0.3333, 1.0, 0.3622], ["N", 0.1667, 0.1667, 0.3622], ["N", 0.3333, 0.5, 0.3622], ["N", 0.5, 0.8333, 0.3622], ["N", 0.5, 0.3333, 0.3622], ["N", 0.6667, 0.6667, 0.3622], ["N", 0.8333, 1.0, 0.3622], ["N", 0.6667, 0.1667, 0.3622], ["N", 0.8333, 0.5, 0.3622], ["N", 0.0, 0.8333, 0.3622], ["N", 1.0, 0.3333, 0.3622], ["H", 0.3333, 1.0, 0.3405], ["H", 0.1667, 0.1667, 0.3405], ["H", 0.3333, 0.5, 0.3405], ["H", 0.5, 0.8333, 0.3405], ["H", 0.6667, 0.6667, 0.3405], ["H", 0.6667, 0.1667, 0.3405], ["H", 0.8333, 0.5, 0.3405], ["H", 0.0, 0.8333, 0.3405], ["H", 1.0, 0.3333, 0.3405], ["Ga", 0.0124, 0.5007, 0.0009], ["Ga", 0.1766, 0.8319, 0.0013], ["Ga", 0.9984, 0.0015, 0.0014], ["Ga", 0.1641, 0.3268, 0.9999], ["Ga", 0.3374, 0.6711, 0.9996], ["Ga", 0.3254, 0.1579, 0.999], ["Ga", 0.4996, 0.5031, 0.9981], ["Ga", 0.6685, 0.8367, 0.008], ["Ga", 0.5058, 0.0065, 0.9999], ["Ga", 0.6692, 0.3353, 0.9984], ["Ga", 0.8434, 0.6715, 0.9971], ["Ga", 0.833, 0.1736, 0.0002], ["N", 0.1734, 0.6672, 0.0155], ["N", 0.3391, 0.0017, 0.0143], ["N", 0.1658, 0.1637, 0.0149], ["N", 0.3332, 0.5, 0.0128], ["N", 0.5026, 0.8381, 0.0147], ["N", 0.4985, 0.3333, 0.0114], ["N", 0.6724, 0.6687, 0.0123], ["N", 0.8331, 0.0058, 0.0147], ["N", 0.6685, 0.1721, 0.0143], ["N", 0.8391, 0.5027, 0.0118], ["N", 0.0059, 0.8351, 0.0132], ["N", 0.0016, 0.3309, 0.0148], ["Ga", 0.1675, 0.6667, 0.0558], ["Ga", 0.3341, 0.0007, 0.0552], ["Ga", 0.1673, 0.1669, 0.0555], ["Ga", 0.3328, 0.4997, 0.0544], ["Ga", 0.4979, 0.834, 0.0561], ["Ga", 0.4994, 0.3326, 0.0538], ["Ga", 0.6675, 0.6644, 0.0552], ["Ga", 0.8353, 0.0031, 0.0563], ["Ga", 0.6668, 0.1677, 0.0552], ["Ga", 0.8341, 0.5001, 0.054], ["Ga", 0.0009, 0.8331, 0.0547], ["Ga", 0.0006, 0.3331, 0.0554], ["N", 0.0, 0.5, 0.0688], ["N", 0.1667, 0.8333, 0.0688], ["N", 0.0, 0.0, 0.0688], ["N", 0.1667, 0.3333, 0.0688], ["N", 0.3333, 0.6667, 0.0688], ["N", 0.3333, 0.1667, 0.0688], ["N", 0.5, 0.5, 0.0688], ["N", 0.6667, 0.8333, 0.0688], ["N", 0.5, 0.0, 0.0688], ["N", 0.6667, 0.3333, 0.0688], ["N", 0.8333, 0.6667, 0.0688], ["N", 0.8333, 0.1667, 0.0688], ["Ga", 0.0, 0.5, 0.1105], ["Ga", 0.1667, 0.8333, 0.1105], ["Ga", 0.0, 0.0, 0.1105], ["Ga", 0.1667, 0.3333, 0.1105], ["Ga", 0.3333, 0.6667, 0.1105], ["Ga", 0.3333, 0.1667, 0.1105], ["Ga", 0.5, 0.5, 0.1105], ["Ga", 0.6667, 0.8333, 0.1105], ["Ga", 0.5, 0.0, 0.1105], ["Ga", 0.6667, 0.3333, 0.1105], ["Ga", 0.8333, 0.6667, 0.1105], ["Ga", 0.8333, 0.1667, 0.1105], ["N", 0.1667, 0.6667, 0.1241], ["N", 0.3333, 1.0, 0.1241], ["N", 0.1667, 0.1667, 0.1241], ["N", 0.3333, 0.5, 0.1241], ["N", 0.5, 0.8333, 0.1241], ["N", 0.5, 0.3333, 0.1241], ["N", 0.6667, 0.6667, 0.1241], ["N", 0.8333, 1.0, 0.1241], ["N", 0.6667, 0.1667, 0.1241], ["N", 0.8333, 0.5, 0.1241], ["N", 0.0, 0.8333, 0.1241], ["N", 1.0, 0.3333, 0.1241], ["Ga", 0.1667, 0.6667, 0.1657], ["Ga", 0.3333, 1.0, 0.1657], ["Ga", 0.1667, 0.1667, 0.1657], ["Ga", 0.3333, 0.5, 0.1657], ["Ga", 0.5, 0.8333, 0.1657], ["Ga", 0.5, 0.3333, 0.1657], ["Ga", 0.6667, 0.6667, 0.1657], ["Ga", 0.8333, 1.0, 0.1657], ["Ga", 0.6667, 0.1667, 0.1657], ["Ga", 0.8333, 0.5, 0.1657], ["Ga", 0.0, 0.8333, 0.1657], ["Ga", 1.0, 0.3333, 0.1657], ["N", 0.0, 0.5, 0.1793], ["N", 0.1667, 0.8333, 0.1793], ["N", 0.0, 0.0, 0.1793], ["N", 0.1667, 0.3333, 0.1793], ["N", 0.3333, 0.6667, 0.1793], ["N", 0.3333, 0.1667, 0.1793], ["N", 0.5, 0.5, 0.1793], ["N", 0.6667, 0.8333, 0.1793], ["N", 0.5, 0.0, 0.1793], ["N", 0.6667, 0.3333, 0.1793], ["N", 0.8333, 0.6667, 0.1793], ["N", 0.8333, 0.1667, 0.1793], ["Ga", 0.0, 0.5, 0.2209], ["Ga", 0.1667, 0.8333, 0.2209], ["Ga", 0.0, 0.0, 0.2209], ["Ga", 0.1667, 0.3333, 0.2209], ["Ga", 0.3333, 0.6667, 0.2209], ["Ga", 0.3333, 0.1667, 0.2209], ["Ga", 0.5, 0.5, 0.2209], ["Ga", 0.6667, 0.8333, 0.2209], ["Ga", 0.5, 0.0, 0.2209], ["Ga", 0.6667, 0.3333, 0.2209], ["Ga", 0.8333, 0.6667, 0.2209], ["Ga", 0.8333, 0.1667, 0.2209], ["N", 0.1667, 0.6667, 0.2346], ["N", 0.3333, 1.0, 0.2346], ["N", 0.1667, 0.1667, 0.2346], ["N", 0.3333, 0.5, 0.2346], ["N", 0.5, 0.8333, 0.2346], ["N", 0.5, 0.3333, 0.2346], ["N", 0.6667, 0.6667, 0.2346], ["N", 0.8333, 1.0, 0.2346], ["N", 0.6667, 0.1667, 0.2346], ["N", 0.8333, 0.5, 0.2346], ["N", 0.0, 0.8333, 0.2346], ["N", 1.0, 0.3333, 0.2346], ["H", 0.3333, 1.0, 0.2563], ["H", 0.1667, 0.1667, 0.2563], ["H", 0.3333, 0.5, 0.2563], ["H", 0.5, 0.8333, 0.2563], ["H", 0.6667, 0.6667, 0.2563], ["H", 0.6667, 0.1667, 0.2563], ["H", 0.8333, 0.5, 0.2563], ["H", 0.0, 0.8333, 0.2563], ["H", 1.0, 0.3333, 0.2563], ["O", 0.3293, 0.9249, 0.7547], ["O", 0.6447, 0.5805, 0.7654], ["O", 0.9828, 0.6899, 0.7079], ["O", 0.6506, 0.9583, 0.8121], ["O", 0.7245, 0.3232, 0.7008], ["O", 0.9528, 0.5646, 0.7637], ["O", 0.6949, 0.7575, 0.8542], ["O", 0.1059, 0.4853, 0.7081], ["Sn", 0.9325, 0.5789, 0.8065], ["La", 0.1905, 0.7112, 0.8607], ["O", 0.6471, 0.9233, 0.666], ["La", 0.4109, 0.1005, 0.8615], ["Sn", 0.464, 0.865, 0.6851], ["O", 0.7262, 0.4342, 0.8116], ["O", 0.6343, 0.3278, 0.6381], ["La", 0.5192, 0.8908, 0.7684], ["La", 0.6769, 0.7132, 0.9288], ["O", 0.487, 0.1299, 0.9111], ["La", 0.9439, 0.8839, 0.8599], ["O", 0.0664, 0.9747, 0.7664], ["O", 0.9458, 0.5368, 0.8494], ["La", 0.2079, 0.9323, 0.796], ["O", 0.7182, 0.7219, 0.7078], ["O", 0.674, 0.1859, 0.8545], ["La", 0.8239, 0.5468, 0.6738], ["La", 0.4681, 0.3517, 0.7968], ["O", 0.2604, 0.79, 0.6908], ["La", 0.1802, 0.9483, 0.6701], ["O", 0.435, 0.1181, 0.8092], ["La", 0.9312, 0.5329, 0.9332], ["La", 0.1766, 0.1702, 0.7367], ["O", 0.196, 0.8182, 0.9631], ["La", 0.3882, 0.8525, 0.928], ["O", 0.2089, 0.5026, 0.8501], ["O", 0.4226, 0.2973, 0.7467], ["La", 0.0929, 0.9117, 0.9393], ["O", 0.5295, 0.0173, 0.9612], ["La", 0.696, 0.2045, 0.806], ["La", 0.4551, 0.3113, 0.9344], ["O", 0.6707, 0.1725, 0.7572], ["La", 0.1798, 0.6851, 0.735], ["O", 0.9541, 0.4805, 0.6389], ["O", 0.9158, 0.9018, 0.9065], ["La", 0.6481, 0.9483, 0.8648], ["O", 0.6447, 0.5343, 0.9019], ["La", 0.2555, 0.4896, 0.9348], ["La", 0.7994, 0.9703, 0.7156], ["La", 0.7149, 0.1775, 0.6612], ["O", 0.3314, 0.1457, 0.6342], ["O", 0.7558, 0.8876, 0.7639], ["La", 0.5, 0.548, 0.7277], ["O", 0.3935, 0.7054, 0.6347], ["O", 0.1534, 0.2953, 0.9616], ["O", 0.9101, 0.7514, 0.8086], ["O", 0.3006, 0.2156, 0.6873], ["O", 0.2893, 0.1224, 0.9608], ["O", 0.0267, 0.0088, 0.702], ["La", 0.5095, 0.1607, 0.7252], ["O", 0.7848, 0.3366, 0.9062], ["O", 0.5666, 0.9472, 0.7214], ["O", 0.9564, 0.3127, 0.8069], ["O", 0.4868, 0.3414, 0.8507], ["La", 0.6727, 0.7279, 0.8044], ["La", 0.9529, 0.099, 0.7933], ["O", 0.9716, 0.1784, 0.7477], ["La", 0.9567, 0.1395, 0.9306], ["O", 0.4266, 0.6638, 0.6923], ["O", 0.3631, 0.6483, 0.7608], ["O", 0.4646, 0.4671, 0.6332], ["Sn", 0.6691, 0.1735, 0.934], ["La", 0.1814, 0.5768, 0.6613], ["O", 0.7926, 0.6712, 0.637], ["O", 0.9274, 0.0804, 0.8492], ["O", 0.4679, 0.0521, 0.6777], ["La", 0.0523, 0.1819, 0.6628], ["O", 0.3228, 0.3567, 0.9039], ["La", 0.2217, 0.4889, 0.8], ["O", 0.6723, 0.3334, 0.9588], ["Sn", 0.4548, 0.3131, 0.6578], ["O", 0.0287, 0.9961, 0.637], ["O", 0.1712, 0.3816, 0.6354], ["O", 0.955, 0.9806, 0.9637], ["La", 0.896, 0.3324, 0.732], ["O", 0.5731, 0.4703, 0.6843], ["O", 0.7072, 0.0332, 0.9125], ["O", 0.8267, 0.1884, 0.9613], ["La", 0.9766, 0.3187, 0.8618], ["O", 0.4704, 0.6918, 0.905], ["O", 0.2092, 0.2715, 0.7894], ["La", 0.7118, 0.4227, 0.8678], ["O", 0.8814, 0.187, 0.6922], ["O", 0.1569, 0.7928, 0.6366], ["La", 0.8776, 0.7397, 0.7453], ["O", 0.3798, 0.6997, 0.9619], ["O", 0.4485, 0.5429, 0.8153], ["La", 0.5979, 0.6852, 0.6581], ["O", 0.1768, 0.9292, 0.8482], ["O", 0.1518, 0.6902, 0.8069], ["O", 0.0507, 0.3606, 0.9069], ["O", 0.8686, 0.1547, 0.6326], ["O", 0.1265, 0.7303, 0.9069], ["O", 0.4154, 0.8909, 0.8701], ["La", 0.4375, 0.52, 0.8684], ["O", 0.5066, 0.5201, 0.9591], ["O", 0.8598, 0.6825, 0.9576], ["O", 0.059, 0.5025, 0.9636]]}, "definitions": "The barrier for holes is the channel's valence edge less the insulator's, and that for electrons is the insulator's conduction edge less the channel's. By our own rule, the glass's valence edge passes over one filled level for every 20 anions, which in oxides usually puts it 0.2 to 0.7 eV under the highest, and with nitrogen can put it further. Its conduction edge passes over up to as many empty levels that are spread over fewer than ten atoms.", "run_times": ["r²SCAN and HSE06 on the channel's crystal (4 atoms): 11 s on 16 vCPUs (Intel Xeon).", "melt, quench and vibrations of the glass with PET-MAD, 6 runs (92 atoms): 1,355 to 1,589 s each on 4 vCPUs (AMD EPYC).", "r²SCAN relaxation of the glass in the DFT code, 6 runs (92 atoms): 239 to 1,456 s each on 16 vCPUs (Intel Xeon).", "levels of the glass in the DFT code, once with HSE06 and twice with dielectric-dependent PBE0, 6 runs (92 atoms): 382 to 1,175 s each on 16 vCPUs (Intel Xeon).", "melt and quench of the insulator on the channel with PET-MAD, 10 runs (274 atoms): 1,127 to 1,970 s each on 16 vCPUs (AMD EPYC).", "r²SCAN relaxation of the stack in the DFT code, 10 runs (364 atoms): 390 to 1,751 s each on 16 vCPUs (Intel Xeon)."]}